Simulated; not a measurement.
{"formula": "BiRhIrO6", "space_group": "P4_2nm", "property": "altermagnetism and spin splitting", "method": {"name": "r²SCAN", "program": "The DFT code and BoltzTraP2 26.3.1", "known_error": "Its classing of a given order agreed with a second analysis for all 137 antiferromagnets in our tests, and r²SCAN overstated the largest splitting by 40% in the one metal that we set against photoemission (Yang et al., arXiv:2405.12575)."}, "notes": ["These values belong to the calculated collinear order, which may well not be the real one, and another order would have others.", "The remaining notes are on the crystal's structure and ground state.", "Without a U, r²SCAN can turn an insulating oxide or halide with moments into a metal.", "The magnetic orders were compared without spin–orbit coupling, which is strong on Ir, and can change which is lowest.", "r²SCAN can give a metal moments that are too large, or that the real one lacks, and can choose the wrong order."], "caution": "Some of these results are doubtful; see the notes after them.", "structure": {"cell": {"a": 4.695, "c": 9.712}, "sites": [["Bi", "2a", 0, 0, 0], ["Rh", "2a", 0, 0, 0.333], ["Ir", "2a", 0, 0, 0.6679], ["O", "4c", 0.1752, 0.1752, 0.5014], ["O", "4c", 0.1974, 0.1974, 0.8227], ["O", "4c", 0.2058, 0.2058, 0.1775]], "relaxed_in": "r²SCAN", "starting_structure": "a calculated one from the Alexandria database"}, "values": {"is_altermagnet": true, "largest_spin_moment_within_a_sphere_μB": 0.45, "wave_type": "d", "mean_splitting_in_the_top_1_eV_of_filled_states_eV": 0.04, "mean_splitting_in_the_bottom_1_eV_of_empty_states_eV": 0.023, "largest_splitting_in_those_filled_states_eV": 0.243, "largest_spin_polarisation_of_a_current_percent": 9, "is_clearly_below_other_sorts_of_order": false, "best_other_order_less_best_altermagnet_meV_per_magnetic_atom": -2.5}, "ground_state": {"method": "r²SCAN", "program": "dft", "energy_above_hull_meV_per_atom": 91, "magnetic_order": "antiferromagnetic", "kind_of_order_is_decided_in_this_method": false}, "notes_on_the_results": {"notes": ["In the calculated order, spins are parallel out to 4.70 Å, and opposed in all of the Ir–Ir pairs at 5.88 Å and in none at 6.64 Å. The real crystal's pattern can be another.", "It is an altermagnet, of d-wave type. No translation or inversion takes one spin's atoms to the other's, but a fourfold screw rotation does. So the two spins' bands are split, with a sign that changes across two surfaces through Γ. Of the orders that were searched, the best that isn't an altermagnet lies within 4 meV per Ir of it, which is too close to rank. That compares the best order of each sort on the structure and k-points of the search's rougher runs, and so leaves out what each gains by relaxing. An order that alternates from cell to cell is no altermagnet. For each of the 5 distinct ways to double the cell, the one that is most like this order was also run, with no atom moved from this order's own relaxed structure. The lowest of those, which alternates across the (101) planes, lies within 4 meV per Ir of it, which is too close to rank. The energy that is given for the best other order counts the lowest of the doubled cells too.", "The splittings leave out spin–orbit coupling, and are between each band and the same band of the other spin at its k-point. A mean splitting is over a mesh of 1,009 k-points that is skewed to keep off the planes where symmetry allows no splitting. The largest splitting found in the top 1 eV of the filled states is 0.24 eV, between −0.29 and −0.05 eV from the Fermi level, at a point near k = (0.31, 0.3, 0.02). Bands are paired in order of energy, which understates a splitting where they cross. By BoltzTraP2, at 300 K and with one relaxation time for both spins, a current is polarised by up to 9%, one way along [1 1 0] and the other way along [1 −1 0]. Here k is in the reciprocal axes of the conventional cell. Spin–orbit coupling can quench or turn the moments of Ir, so the real order is unsure.", "The remaining notes are on the crystal's structure and ground state.", "The magnetic order is undecided, since the lowest states are too close to rank with confidence."]}, "run_times": {"this_property": ["r²SCAN single point with band energies (18 atoms, 432 k-points, bands at 504 k-points, spin-polarised): 3.5 min on 16 vCPUs (Intel Xeon).", "BoltzTraP2, band interpolation and Boltzmann transport for one spin (18 atoms, 6 bands, 180 irreducible k-points): 4 s on 16 vCPUs (AMD EPYC).", "r²SCAN single point, 6 runs (spin-polarised): from 19 s (18 atoms, 256 k-points) to 3.5 min (36 atoms, 128 k-points) on 16 vCPUs, summing to 8.8 min.", "Together these used 3.3 vCPU-hours."]}}